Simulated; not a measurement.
{"formula": "Ca2Rh3IrAs4", "space_group": "P-4m2", "property": "band gap", "method": {"name": "HSE06, without phonons or spin–orbit coupling, but for the values that name the coupling", "program": "dft", "known_error": "In our tests HSE06 closed several narrow gaps, of up to 0.3 eV, and an optical one of 0.75 eV. A zero can also be false where the real crystal has a lower symmetry."}, "values": {"band_gap_eV": 0.0, "band_gap_with_spin_orbit_eV": 0.0}, "structure": {"cell": {"a": 4.209, "c": 10.078}, "sites": [["Ca", "2g", 0, 0.5, 0.2563], ["Rh", "1a", 0, 0, 0], ["Rh", "2g", 0, 0.5, 0.6243], ["Ir", "1b", 0.5, 0.5, 0], ["As", "1c", 0.5, 0.5, 0.5], ["As", "1d", 0, 0, 0.5], ["As", "2g", 0, 0.5, 0.8638]], "relaxed_in": "r²SCAN", "starting_structure": "a calculated one from the Alexandria database"}, "ground_state": {"method": "r²SCAN", "program": "dft", "energy_above_hull_meV_per_atom": 62, "band_gap_eV": 0.0, "band_gap_with_spin_orbit_eV": 0.0, "magnetic_order": "none"}, "notes_on_the_results": {"notes": ["When HSE06 is made self-consistent with spin–orbit coupling, there is still no gap."]}, "run_times": {"this_property": ["HSE06 single point with band energies (10 atoms, 147 k-points, bands at 11 k-points): 57 s on 16 vCPUs (AMD EPYC).", "r²SCAN+SOC single point with band energies (10 atoms, 144 k-points, with a search for the band edges over many further k-points): 61 s on 16 vCPUs (AMD EPYC).", "HSE06+SOC single point with band energies (10 atoms, 147 k-points, bands at 4 k-points): 4.3 min on 32 vCPUs (AMD EPYC).", "Together these used 2.8 vCPU-hours."]}}